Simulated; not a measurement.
{"property": "XPS core-level shifts at a defect", "host": "quartz-type GeO₂", "formula": "GeO2", "space_group": "P3_121", "defect": "F on a site of O", "symbol": "F_O(+1)", "charge": 1, "series": ["Core-level shifts of the host's atoms around a guest on a site of O in quartz-type GeO₂"], "method": "Every value is calculated by DFT, and not measured, in the plane-wave PAW program VASP 6.6.1. The cell has 126 sites, on a lattice from r²SCAN in our DFT code, with one mean-value k-point, a cutoff of 410 eV, a finer grid for the density than usual and the PAW files F, Ge_d_GW and O. The start is the lowest state of this charge in an earlier search of many sites, shapes and spins, in r²SCAN and HSE06. Its relaxation is in the meta-GGA r²SCAN, as a closed shell. That state's bonds, charges and core levels are used to choose at most three atoms, within 5.5 Å of the defect. On that structure, r²SCAN, the screened hybrid HSE06 and the GGA PBEsol give each one's binding energy as the difference of two total energies (ΔSCF), without and with a whole core hole. Its electron leaves the cell, the valence electrons relax, and the atoms and the other core electrons are held. The hole has no spin, and there is no spin–orbit coupling. Such an energy holds a constant of the PAW file, so only its shift is given, from a reference in the same supercell. Our own code aligns each cell with the perfect one by its far atoms' core levels, and takes out the potential of a charged defect's images, as Kumagai and Oba's point charges (Phys. Rev. B 89, 195205) in the crystal's calculated static permittivity. Bader charges are from critic2, with the smooth valence density summed in the whole density's basins, so they can differ from all-electron ones. The warm-ups start from neutral atoms' density, which in a charged cell draws a harmless warning from VASP's mixer (BRMIX).", "definitions": "A positive shift is to a higher binding energy. It's that between two peaks of one sample, with one Fermi level, in the limit of few defects. A defect that moves the Fermi level also moves all the peaks together, which isn't counted. A charged defect's own potential is counted, with no screening by free carriers or by a nearby defect of the other sign. The initial-state part is from the Kohn–Sham core level in the ground state, and the screening part is the rest, which is negative where the electrons screen the hole better than at the reference. The final state is the one that an SCF with a closed shell reached, and there are no satellites, widths or intensities. Few atoms lie beside a dilute defect, so a shift doesn't show that its peak could be seen. A small v is a vacancy.", "lab_check": "This method missed its lab check, whose mark was a mean miss of 25%. On 36 shifts of a host's atom with one or two known bonds changed, r²SCAN's mean miss was 0.63 eV, or 56% of the measured shifts' mean size (59% in HSE06 and 52% in PBEsol). Of the 34 that were measured at 0.3 eV or more, it gave 33 the right sign and 1 almost no shift, but it gave the smaller shift of Si–H in silicon the wrong sign. All are lines of O, C, Si, Ge or As, so no metal's line was checked, and none was measured at a lone defect in a bulk crystal. They are of the same bond at a surface, at an interface or in a film, where its strain, screening and charge differ. Our shift was too large in 13 of the 14 where our defect was charged (mostly O–H), and too small in 15 of the 22 where it was neutral. On 6 shifts between two forms of a guest, mostly in heavily doped or implanted samples, r²SCAN's mean miss was 2.55 eV (89%), with every sign right. Most of that miss is from two shifts in SiO₂ between forms of opposite charge, which it made about 2.5 times too large.", "known_error": "In our tests in r²SCAN, a cell about twice as large moved 35 shifts at 16 charged defects by a mean 0.02 eV (1.5% of their mean size) and at most 0.08, and 12 shifts at 6 neutral ones by a mean 0.04 eV (6%) and at most 0.15, at a deep defect in silicon. A cutoff of 600 eV with harder PAW files for the light elements moved 20 shifts by a mean 0.01 eV (0.7%). Like atoms' core levels in the perfect cells differ by up to 0.04 eV, and mostly by under 0.01, so a shift of under 0.1 eV means little. Searching 61 defects again, with three times the random moves, found a lower state at 7 of their 183 stable charges (4%).", "notes": ["F's own line isn't given, as this defect is the reference for F's other forms in this crystal."], "lines": [{"line": "Ge 2p", "atom": "Ge3", "which": "the Ge whose bonds the defect changes most, or one of several such, which is on or near a site of its own, 1.9 Å from the nearest part of the defect", "neighbours_in_r²SCAN": "3 O at 1.71 to 1.72 Å and 1 F at 1.92 Å", "Bader_charge_in_r²SCAN_e": 2.51, "against": "the line of Ge in the perfect crystal", "shift_eV": {"r²SCAN": 1.61, "HSE06": 1.7, "PBEsol": 1.52}, "agreement_between_methods": "The three methods agree on the sign. They span 0.18 eV, or 11% of their mean size.", "parts_in_r²SCAN_eV": {"initial_state": 1.6, "screening": 0.01}, "alignment_and_images_included_in_r²SCAN_eV": 0.53, "reference_sites_in_r²SCAN": [{"neighbours": "4 O at 1.75 to 1.76 Å", "Bader_charge_e": 2.52}]}, {"line": "O 1s", "atom": "O7", "which": "of the O at and around the defect, the one with the largest initial-state shift, which is on or near a site of its own, 2.8 Å from the nearest part of the defect", "neighbours_in_r²SCAN": "2 Ge at 1.72 to 1.78 Å", "Bader_charge_in_r²SCAN_e": -1.23, "against": "the line of O in the perfect crystal", "shift_eV": {"r²SCAN": 1.12, "HSE06": 1.16, "PBEsol": 1.09}, "agreement_between_methods": "The three methods agree on the sign. They span 0.07 eV, or 6% of their mean size.", "parts_in_r²SCAN_eV": {"initial_state": 1.15, "screening": -0.03}, "alignment_and_images_included_in_r²SCAN_eV": 0.52, "reference_sites_in_r²SCAN": [{"neighbours": "2 Ge at 1.75 to 1.76 Å", "Bader_charge_e": -1.26}]}], "structure_in_r²SCAN": {"shape": "One F lies on a 2-fold site of O, with 2 Ge at 1.88 to 1.92 Å.", "largest_force_eV_per_Å": 0.02, "triplet_above_the_closed_shell_at_this_structure_and_k_point_eV": 4.39, "nearest_and_most_shifted_atoms": {"columns": "atom, x, y and z (Å from the defect's middle), Bader charge (e), and initial-state shift (eV; Ge 2p and O 1s) from its own site in the perfect crystal, or for one of the defect's own atoms from its reference", "rows": ["F1 0.000 0.000 0.000 -0.74 –", "Ge2 0.715 -1.609 -0.646 +2.52 +1.54", "Ge3 -1.089 0.597 1.466 +2.51 +1.60", "O4 0.504 -2.490 0.823 -1.23 +1.08", "O5 -2.030 1.798 0.694 -1.25 +1.09", "O6 2.301 -1.134 -1.130 -1.23 +1.04", "O7 0.117 0.949 2.643 -1.23 +1.15", "O8 -1.989 -0.820 1.827 -1.24 +1.07", "O9 -0.219 -2.079 -2.010 -1.25 +0.99", "O10 0.029 0.914 -2.960 -1.26 +0.55", "O11 -2.669 -1.174 -1.087 -1.25 +0.60", "O12 -0.144 3.093 -1.084 -1.26 +0.61", "Ge13 -1.827 2.941 -0.652 +2.53 +0.69", "O14 2.988 -0.789 1.782 -1.26 +0.49", "O15 2.968 1.844 0.777 -1.26 +0.48", "Ge16 0.689 2.476 -2.510 +2.52 +0.51"]}, "primitive_cell_Å": ["4.9873 0.0000 0.0000", "-2.4936 4.3191 0.0000", "0.0000 0.0000 5.6746"], "supercell_matrix": [[0, 1, -2], [2, -1, 0], [-3, -2, 0]], "nearest_image_Å": 12.4}, "run_times": ["r²SCAN relaxation in VASP, with core levels and a triplet's single point (126 atoms): 1,260 s on 16 vCPUs (AMD EPYC).", "r²SCAN relaxation of the perfect cell in VASP, with core levels (126 atoms): 855 s on 16 vCPUs (AMD EPYC).", "r²SCAN single point in VASP, and its Bader charges in critic2, 2 runs (126 atoms): 316 to 512 s each on 16 vCPUs (AMD EPYC).", "r²SCAN single points without a core hole and with each, in VASP, from a semilocal warm-up, 3 runs (126 atoms): 599 to 1,015 s each on 16 vCPUs (AMD EPYC).", "HSE06 single point without a core hole, in VASP, from a semilocal warm-up, 2 runs (126 atoms): 1,327 to 1,516 s each on 16 vCPUs (AMD EPYC).", "HSE06 single point with a core hole, in VASP, from a semilocal warm-up, 4 runs (126 atoms): 1,235 to 1,957 s each on 16 vCPUs (AMD EPYC).", "PBEsol single points without a core hole and with each, in VASP, from a semilocal warm-up, 3 runs (126 atoms): 282 to 439 s each on 16 vCPUs (AMD EPYC).", "PBEsol single point without a core hole, in VASP, from a semilocal warm-up (126 atoms): 123 s on 16 vCPUs (AMD EPYC)."]}